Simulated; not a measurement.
{"formula": "ZrCoGa", "space_group": "P-62m", "property": "dilute substitutional solute", "of": {"solute": "Al"}, "method": {"name": "r²SCAN supercell, relaxed in a fixed cell and corrected for its strain", "program": "dft", "known_error": "In pure non-magnetic metals, plain r²SCAN missed 22 measured heats of solution by 0.13 eV on average and up to 0.5, 32 changes of volume by 0.6 Å³ and up to 3.8, with transition metals' the worst, and 18 bindings with a vacancy by 0.07 eV and up to 0.2, and all three heats at saturation were 0.3 to 0.7 eV too high; no compound was checked; no magnet was checked in this functional."}, "notes": ["One atom of Al took the place of one of Ga or Co or Zr in a ferrimagnetic supercell of 54 atoms that repeats every 9.6 Å, and the atoms were relaxed in the fixed cell. Each of five unlike sites was calculated.", "An element's sites are numbered in the order in which the structure lists them.", "The remaining notes are on the crystal's structure and ground state.", "r²SCAN puts the magnetic metals Cr, Fe and Co too low in energy beside many of their compounds, so one that has been made can seem unstable, most of all where that element is among its competing phases.", "r²SCAN can give a metal moments that are too large, or that the real one lacks, and can choose the wrong order."], "caution": "The crystal's structure or ground state is in some doubt; see the notes after the results.", "values": {"replaces": "Ga", "heat_of_solution_from_its_element_eV": -0.91, "chemical_potential_of_the_replaced_atom_for_that_heat_from_its_element_eV": -0.96, "heat_of_solution_at_saturation_eV": 0.36, "change_of_volume_Å3_per_solute_atom": 0.8}, "structure": {"cell": {"a": 7.006, "c": 3.277}, "sites": [["Zr", "3f", 0.3998, 0, 0], ["Co", "1a", 0, 0, 0], ["Co", "2d", "1/3", "2/3", 0.5], ["Ga", "3g", 0.7348, 0, 0.5]], "relaxed_in": "r²SCAN", "starting_structure": "a calculated one from the Materials Project"}, "ground_state": {"method": "r²SCAN", "program": "dft", "energy_above_hull_meV_per_atom": 5, "magnetic_order": "ferrimagnetic", "kind_of_order_is_decided_in_this_method": false}, "notes_on_the_results": {"notes": ["Its heat of solution on Ga is −0.91 eV, counted from fcc Al (space group Fm-3m), so dissolving it gives off heat. That is for the growth of the host that favours the solute most, with a chemical potential, counted from the element at 0 K, of −0.96 eV for Ga, in equilibrium with solid ZrGa from the Materials Project, solid Co₂ZrGa from the Materials Project and solid ZrCo from the Materials Project. The heat would be −0.15 eV on Co2, −0.10 eV on Co2, 0.08 eV on Co1 and 0.43 eV on Zr, in the growth that favours each. So those differences needn't be site preferences. The Al prefers the site of Ga to that of Co2 by 0.77 eV where the host is grown poorest in Ga, and the site of Ga to that of Co2 by 0.39 eV where it is poorest in Co or Zr. At saturation the heat on Ga is 0.36 eV, with chemical potentials, counted from the elements at 0 K, of −0.93 eV for Al and −0.61 eV for Ga, in equilibrium with solid Co₂ZrGa from the Materials Project and solid Co₂ZrAl from the Materials Project. The higher the heat at saturation, the less dissolves.", "With the Al on Ga, relaxing moves the nearest atoms: 4 Co by under 0.01 Å on average; 6 Zr by 0.02 Å outwards. The Al ends 0.05 Å off the site, and as nearest neighbours has 4 Co at 2.45 to 2.62 Å and 6 Zr at 2.91 to 2.98 Å. By the cell's stress and the host's bulk modulus, each atom of Al would swell the crystal by 0.8 Å³, or 5% of a mean atom's volume. The Al has next to no moment. It leaves the crystal's net moment as it is.", "On Co2 the Al would change the volume by +7.4 Å³, and has 3 Ga at 2.64 Å and 6 Zr at 2.81 Å. On Co2 it would change the volume by +7.3 Å³, and has 3 Ga at 2.64 Å and 6 Zr at 2.81 Å. On Co1 it would change the volume by +8.2 Å³, and has 6 Ga at 2.56 to 2.60 Å and 3 Zr at 2.89 Å. On Zr it would change the volume by −5.3 Å³, and has 5 Co at 2.64 to 2.69 Å and 6 Ga at 2.84 to 2.93 Å.", "No site between the atoms was calculated. Each cell was relaxed again after the Al had been pushed 0.3 Å off its place, so that no symmetry could hold it. That gained no more than 0.02 eV. A lower form may still have been missed. Zero-point motion and the entropy of vibrations are left out.", "The remaining notes are on the crystal's structure and ground state.", "The magnetic order is undecided, since most of the net moment is that of Co spins, alone or in chains or layers, on which the other spins' couplings largely cancel, and no order was obtained that differs only in that these alternate."]}, "run_times": {"this_property": ["Choice of a supercell: 2 s on 16 vCPUs (AMD EPYC).", "r²SCAN single point, 8 runs (spin-polarised): from 77 s (9 atoms, 1,050 k-points) to 12 min (54 atoms, 175 k-points) on 16 vCPUs (AMD EPYC), summing to 41 min.", "r²SCAN relaxation in a fixed cell, 15 runs (54 atoms, 3×3×3 k-mesh, spin-polarised): from 72 s (5 steps) to 4.7 min (6 steps) on 16 vCPUs (AMD EPYC), summing to 40 min.", "Together these used 22 vCPU-hours.", "Its runs, timed or not, include those on the perfect crystal, but not any shared ones behind its elements' energies and its competing phases."]}}